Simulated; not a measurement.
{"material": "amorphous SiO₂/largely crystalline HfO₂ with an oxide layer of 75% P and 25% Nb", "family": "dipole layers between amorphous silica and largely crystalline hafnia", "design": {"dopant": "Nb", "codopant": "P", "share": 75}, "added_cations_1e14_per_cm2": {"Nb": 1.81, "P": 5.44}, "method": "Learned potentials made this structure. NEP89 quenched the two films, and PET-MAD relaxed them, and then, with every mass set to 25 u, melted the middle of the stack at 5000 K, held it at 3200 K for 4.5 ps, cooled it to 1400 K in 9 ps and then to 100 K, and relaxed it. r²SCAN at 500 eV (PAW, Γ point, dipole correction) then relaxed it for up to 12 steps, towards 0.12 eV/Å. Atoms tagged 0 stayed where the potentials put them, and those tagged 2 moved as one body. The undoped stacks' and crystalline oxides' values were calculated beforehand in the DFT code, with the same PAW files. A threshold shift is the vacuum step of a blank, which is the same stack with a layer of HfO₂, less this stack's. Each film's order is measured by the strongest Bragg peak of its outermost 12 cations, which is 1 in a perfect crystal. With only that many atoms, even a glass has a sizeable peak by chance. They are mostly atoms that are held during the melt, so either film can be less ordered nearer the layer. A cell counts only if a chain of bonds to oxygen joins the silica to the hafnia. By our own rule, a bond is within 1.25 times the sum of two covalent radii, or 3.1 Å for Ag, Cd, Hg, Tl, Pb, Bi and Po. This test wasn't applied to the blank's cells, or to those of the check against measurements. In trials with P alone, no chain of bonds joined the silica to the hafnia in 3 of 16 cells. The shift of such a cell is that of two separate faces with the oxide between them, and not of a bonded gate stack.", "check_against_measurements": "This method missed its check: for six elements, differences between mean shifts were 0.32 V off, where 0.25 was allowed and predicting no change gives 0.44. That supports a large change's direction, and not its size. The other quantities are unchecked. No measured shift was compared for Nb. No measured shift was compared for P.", "limits": "There is no silicon channel, gate metal or fixed charge, and the layer was put at the interface by hand. The potentials have no explicit long-range electrostatics. PET-MAD's energies favour large dipoles more than r²SCAN's do, so it probably exaggerates differences between layers. The slab's free faces can set its gap. The melt's height is fixed by an assumed volume for each oxide, which the added thickness mostly repeats.", "zero_of_the_shifts": "The blank only adds HfO₂ to HfO₂, which should shift nothing, yet its vacuum step lies 0.26 ± 0.05 V from that of the stack with no layer, for an unknown cause. So the zero of these shifts is unsure by about that much, and those from the blank were mostly more negative than the measured ones.", "threshold_shift_of_all_cells_V": {"mean": -0.595, "standard_error": 0.086, "cells": 114, "mean_from_the_stack_with_no_layer": -0.318}, "r2SCAN": {"vacuum_step_hafnia_less_silica_eV": -1.365, "slab_gap_eV": 2.407, "highest_filled_state_shares": {"O": 0.93, "Si": 0.07, "Hf": 0.0, "Nb": 0.0, "P": 0.0}, "lowest_empty_state_shares": {"O": 0.31, "Si": 0.01, "Hf": 0.03, "Nb": 0.64, "P": 0.01}, "threshold_shift_V": -0.412, "largest_force_left_eV_per_angstrom": 1.008, "dopants": {"Nb": {"effective_coordination_number": 4.76, "oxygen_bond_angstrom": 1.945, "share_of_its_oxygens_on_Si": 0.36, "share_of_its_oxygens_on_Hf": 0.36}, "P": {"effective_coordination_number": 3.89, "oxygen_bond_angstrom": 1.538, "share_of_its_oxygens_on_Si": 0.19, "share_of_its_oxygens_on_Hf": 0.48}}, "strongest_Bragg_peak_of_the_outermost": {"Hf": 1.0, "Si": 0.63}, "fewest_bonds_to_cut_to_part_the_films": 6, "Si_O_Si_bridges": 42, "oxygens_on_one_Si": 11, "O_O_bonds": 0}, "structure_from_the_learned_potentials": {"cell_angstrom": [10.5, 10.5, 31.0], "elements": "O O Si O Si Si Si O O O O Si O O O O O O O Si O Si O Si O Si Si O O Si O Si O O O O O Si O O Si O Si Si O O Si O O O O Si Si O O O Si O Si O O O O O O O O Si O Si Si O O O O O Hf O O Hf Hf Hf O O Hf O O O O O Hf O O Hf Hf Hf Hf O O O O O Hf O Hf O O O Hf O O O O O O O Hf Hf Hf Hf Hf O Hf Hf O O O O O O Hf O O Hf O O O Hf O O Hf O O O O O Nb O O O Nb O O O O O O P O P O O P O O P P O O O P O", "tags": "1010111001001001011010101001001001000011101110100000010011100111011000101121211111112112222112121211112112212112222211111121211111112111122111111111111111111111111111111111", "positions_angstrom": [[3.364, 1.232, 10.247], [4.858, 1.587, 7.886], [5.012, 6.833, 9.782], [4.294, 5.002, 6.965], [3.171, 4.016, 14.48], [2.358, 0.576, 11.33], [3.421, 7.998, 15.421], [9.667, 4.363, 6.369], [8.791, 8.791, 8.512], [0.941, 1.351, 11.247], [9.619, 6.216, 8.033], [8.195, 3.984, 6.99], [4.284, 5.924, 10.939], [8.882, 0.385, 5.418], [7.023, 5.058, 6.634], [0.022, 4.548, 9.985], [2.601, 3.229, 6.153], [2.286, 9.404, 11.293], [9.044, 2.613, 10.959], [2.325, 1.642, 6.254], [8.502, 8.053, 15.49], [7.65, 1.052, 6.264], [2.707, 8.464, 13.967], [9.894, 7.629, 8.769], [4.73, 9.114, 12.28], [5.708, 5.776, 7.222], [1.197, 8.036, 6.493], [0.302, 5.72, 12.339], [0.794, 8.129, 8.09], [0.125, 5.529, 6.939], [6.05, 7.78, 10.623], [8.999, 10.402, 8.518], [2.305, 1.253, 7.857], [3.769, 4.625, 15.807], [0.942, 1.291, 5.511], [7.701, 0.554, 7.816], [5.988, 5.991, 8.809], [3.509, 1.893, 8.764], [7.462, 9.647, 11.799], [6.78, 7.936, 13.428], [4.682, 4.539, 11.705], [0.524, 9.231, 5.64], [6.202, 8.517, 12.052], [3.199, 9.317, 12.684], [3.255, 2.397, 14.618], [8.339, 3.732, 8.587], [0.26, 5.231, 13.866], [3.242, 3.494, 8.773], [4.696, 9.592, 7.33], [5.389, 7.23, 6.56], [7.774, 2.646, 6.211], [4.857, 0.524, 6.629], [4.173, 8.086, 7.238], [8.464, 5.228, 10.945], [3.883, 7.493, 8.731], [3.593, 0.827, 5.645], [8.973, 3.944, 10.041], [5.503, 1.135, 19.61], [10.025, 5.796, 10.945], [1.544, 5.079, 7.599], [6.196, 0.616, 5.73], [7.336, 3.017, 17.795], [3.892, 4.497, 13.083], [10.104, 7.294, 10.344], [0.556, 6.672, 5.872], [9.348, 0.259, 10.026], [1.628, 4.565, 14.295], [10.387, 0.167, 5.998], [2.803, 8.039, 6.377], [2.924, 4.26, 7.368], [9.837, 1.247, 11.169], [10.269, 0.291, 7.608], [4.996, 3.04, 22.288], [8.367, 1.179, 22.825], [6.018, 4.776, 23.758], [0.352, 4.694, 21.611], [1.743, 6.523, 24.735], [4.927, 6.546, 22.282], [6.454, 7.828, 16.802], [1.59, 6.384, 20.888], [6.266, 6.978, 18.538], [3.755, 1.689, 19.02], [7.04, 4.542, 14.1], [8.406, 8.293, 22.767], [9.428, 1.274, 24.513], [7.978, 3.024, 21.142], [2.457, 10.085, 22.832], [6.016, 1.276, 23.766], [8.214, 3.024, 24.86], [3.072, 8.274, 24.697], [6.906, 6.529, 23.14], [6.906, 10.43, 16.932], [9.754, 10.453, 16.621], [1.743, 10.02, 24.739], [3.954, 8.264, 22.834], [6.906, 3.025, 23.141], [1.49, 3.14, 21.071], [8.212, 6.518, 24.856], [7.736, 8.352, 19.079], [10.161, 2.444, 17.273], [1.958, 6.59, 18.967], [10.249, 9.641, 20.62], [9.43, 4.774, 24.5], [2.996, 1.479, 21.008], [8.353, 1.372, 16.943], [3.068, 1.272, 24.686], [10.491, 3.016, 23.797], [8.362, 4.747, 16.31], [6.906, 10.026, 23.144], [8.386, 4.846, 22.789], [2.478, 6.551, 22.869], [8.211, 10.02, 24.866], [10.49, 6.522, 23.8], [10.49, 10.02, 23.808], [6.015, 8.276, 23.767], [0.703, 4.769, 25.573], [3.987, 4.783, 22.822], [4.036, 1.29, 22.863], [6.595, 10.152, 18.96], [8.929, 4.917, 20.776], [3.192, 5.153, 17.633], [7.474, 6.483, 21.096], [9.428, 8.274, 24.509], [8.791, 8.258, 20.738], [3.07, 4.776, 24.685], [2.867, 4.75, 21.014], [2.553, 8.289, 20.958], [10.075, 6.746, 20.527], [5.136, 10.334, 14.824], [3.875, 3.602, 18.642], [3.052, 8.299, 18.373], [4.925, 10.009, 22.31], [0.702, 1.274, 25.582], [8.907, 1.198, 20.828], [1.611, 0.412, 15.896], [1.262, 4.344, 17.523], [8.387, 0.866, 18.943], [1.742, 3.021, 24.733], [0.702, 8.269, 25.58], [7.495, 10.082, 21.075], [1.683, 10.224, 20.876], [5.105, 8.792, 18.943], [1.563, 2.358, 19.009], [2.495, 3.021, 22.898], [9.372, 0.542, 12.583], [10.386, 6.663, 14.607], [3.594, 0.71, 15.471], [7.975, 5.308, 18.78], [4.9, 7.674, 14.911], [10.176, 3.705, 19.446], [6.424, 8.808, 15.26], [0.353, 1.476, 21.312], [3.507, 9.277, 16.456], [4.137, 1.33, 17.032], [0.391, 8.95, 15.118], [4.335, 6.562, 18.578], [1.061, 8.975, 17.554], [7.407, 4.5, 17.568], [6.09, 5.204, 17.336], [8.424, 9.902, 12.991], [2.728, 6.989, 16.452], [9.413, 8.626, 13.192], [8.145, 3.978, 14.864], [2.972, 0.46, 12.892], [5.532, 3.465, 11.056], [0.516, 3.225, 18.222], [0.625, 9.871, 16.444], [2.693, 10.239, 19.142], [8.132, 2.49, 15.223], [7.757, 10.248, 14.277], [9.727, 8.038, 14.666], [9.569, 4.204, 14.209]]}, "structure_after_r2SCAN": {"cell_angstrom": [10.5, 10.5, 31.0], "elements": "O O Si O Si Si Si O O O O Si O O O O O O O Si O Si O Si O Si Si O O Si O Si O O O O O Si O O Si O Si Si O O Si O O O O Si Si O O O Si O Si O O O O O O O O Si O Si Si O O O O O Hf O O Hf Hf Hf O O Hf O O O O O Hf O O Hf Hf Hf Hf O O O O O Hf O Hf O O O Hf O O O O O O O Hf Hf Hf Hf Hf O Hf Hf O O O O O O Hf O O Hf O O O Hf O O Hf O O O O O Nb O O O Nb O O O O O O P O P O O P O O P P O O O P O", "tags": "1010111001001001011010101001001001000011101110100000010011100111011000101121211111112112222112121211112112212112222211111121211111112111122111111111111111111111111111111111", "positions_angstrom": [[3.239, 1.298, 10.236], [4.858, 1.587, 7.886], [5.002, 6.81, 9.822], [4.294, 5.002, 6.965], [2.387, 4.41, 14.446], [2.083, 0.855, 11.251], [2.785, 8.394, 15.188], [9.667, 4.363, 6.369], [8.791, 8.791, 8.512], [0.703, 1.695, 11.237], [9.619, 6.216, 8.033], [8.195, 3.984, 6.99], [4.428, 5.945, 11.057], [8.882, 0.385, 5.418], [7.023, 5.058, 6.634], [-0.104, 4.644, 10.207], [2.601, 3.229, 6.153], [1.838, 9.71, 11.138], [8.746, 2.728, 10.966], [2.325, 1.642, 6.254], [7.909, 8.546, 15.553], [7.65, 1.052, 6.264], [2.098, 8.689, 13.701], [9.894, 7.629, 8.769], [4.273, 9.189, 12.013], [5.708, 5.776, 7.222], [1.197, 8.036, 6.493], [-0.208, 6.141, 12.483], [0.794, 8.129, 8.09], [0.125, 5.529, 6.939], [5.946, 7.936, 10.564], [8.999, 10.402, 8.518], [2.305, 1.253, 7.857], [2.866, 4.808, 15.921], [0.942, 1.291, 5.511], [7.701, 0.554, 7.816], [5.988, 5.991, 8.809], [3.509, 1.893, 8.764], [7.031, 9.961, 11.713], [6.294, 8.309, 13.405], [4.471, 4.715, 12.21], [0.524, 9.231, 5.64], [5.823, 8.755, 11.94], [2.769, 9.48, 12.475], [2.538, 2.801, 14.264], [8.339, 3.732, 8.587], [-0.517, 5.636, 13.962], [3.242, 3.494, 8.773], [4.696, 9.592, 7.33], [5.389, 7.23, 6.56], [7.774, 2.646, 6.211], [4.857, 0.524, 6.629], [4.173, 8.086, 7.238], [8.236, 5.384, 10.821], [3.883, 7.493, 8.731], [3.593, 0.827, 5.645], [8.846, 4.057, 10.062], [4.723, 1.988, 19.163], [9.787, 5.956, 10.997], [1.544, 5.079, 7.599], [6.196, 0.616, 5.73], [6.492, 3.691, 17.351], [3.219, 5.1, 13.232], [10.045, 7.391, 10.342], [0.556, 6.672, 5.872], [9.292, 0.346, 10.013], [0.745, 4.776, 14.408], [10.387, 0.167, 5.998], [2.803, 8.039, 6.377], [2.924, 4.26, 7.368], [9.615, 1.406, 11.152], [10.269, 0.291, 7.608], [4.209, 4.018, 21.823], [7.615, 2.155, 22.329], [5.224, 5.755, 23.277], [-0.41, 5.497, 20.9], [0.949, 7.501, 24.254], [4.133, 7.531, 21.827], [5.704, 8.363, 16.706], [0.71, 7.298, 20.541], [5.446, 7.708, 18.581], [2.985, 2.352, 18.492], [6.012, 5.161, 13.42], [7.582, 9.19, 22.293], [8.634, 2.252, 24.032], [7.095, 3.981, 20.721], [1.664, 11.008, 22.357], [5.222, 2.254, 23.284], [7.42, 4.002, 24.379], [2.278, 9.253, 24.216], [6.112, 7.507, 22.659], [6.201, 11.043, 16.606], [9.114, 11.233, 16.284], [0.949, 10.998, 24.258], [3.173, 9.247, 22.37], [6.112, 4.004, 22.66], [0.966, 4.04, 20.408], [7.418, 7.497, 24.374], [6.977, 9.198, 18.702], [9.208, 3.386, 16.62], [1.07, 7.409, 18.63], [9.473, 10.635, 20.165], [8.636, 5.753, 24.019], [2.256, 2.348, 20.536], [7.553, 2.041, 16.472], [2.274, 2.251, 24.205], [9.697, 3.995, 23.316], [6.865, 5.567, 15.738], [6.112, 11.005, 22.662], [7.635, 5.87, 22.27], [1.677, 7.582, 22.425], [7.417, 10.999, 24.385], [9.696, 7.5, 23.318], [9.696, 10.998, 23.327], [5.221, 9.254, 23.286], [-0.091, 5.748, 25.092], [3.212, 5.755, 22.383], [3.255, 2.275, 22.4], [5.851, 10.958, 18.632], [8.149, 5.751, 20.242], [2.317, 5.897, 17.519], [6.511, 7.351, 20.506], [8.634, 9.253, 24.028], [8.06, 9.25, 20.296], [2.276, 5.754, 24.204], [2.095, 5.804, 20.677], [1.741, 9.207, 20.443], [9.195, 7.638, 20.179], [4.54, 10.698, 14.616], [2.473, 4.301, 18.788], [2.301, 9.069, 18.213], [4.139, 10.989, 21.848], [-0.092, 2.253, 25.101], [8.237, 2.247, 20.325], [0.982, 0.977, 15.582], [0.311, 5.134, 17.451], [7.64, 1.707, 18.484], [0.948, 4.0, 24.252], [-0.092, 9.247, 25.099], [6.756, 11.053, 20.635], [0.896, 11.197, 20.431], [4.386, 9.551, 18.804], [0.545, 2.782, 18.365], [1.721, 3.97, 22.396], [9.071, 0.717, 12.54], [9.769, 7.061, 14.769], [2.964, 1.146, 15.106], [7.306, 6.008, 18.222], [4.288, 8.086, 14.753], [9.129, 4.076, 19.058], [5.804, 9.26, 15.147], [-0.312, 2.432, 20.919], [2.768, 9.734, 16.166], [3.564, 1.934, 16.597], [-0.227, 9.429, 15.054], [3.473, 7.353, 18.464], [0.326, 9.765, 17.433], [6.399, 5.181, 17.254], [5.018, 5.767, 17.518], [7.957, 10.218, 12.925], [1.988, 7.384, 16.113], [8.818, 8.87, 13.199], [7.011, 4.661, 14.42], [2.659, 0.636, 12.804], [4.752, 3.271, 11.742], [-0.434, 3.839, 17.792], [-0.049, 10.547, 16.217], [2.036, 11.08, 18.756], [6.961, 3.196, 14.78], [7.261, 10.695, 14.155], [9.122, 8.447, 14.718], [8.49, 4.953, 13.965]]}, "notes_on_the_results": {"note": "This is one small cell. Its step scatters from cell to cell by 0.6 to 1.2 V, depending on the layer, so only the mean of many is a prediction. A state's shares are as the DFT code divides it among the atoms, and another division would give other shares. In 30 of the 114 cells in the mean, cutting 3 bonds or fewer would part the two films. The other 84 have a mean shift of −0.62 ± 0.10 V."}, "run_times": ["melt and quench of 2 cells with the learned potential PET-MAD, 64 runs (172 atoms): 2,128 to 6,033 s each on 4 vCPUs (AMD EPYC, Intel Xeon).", "r²SCAN relaxation, 127 runs (172 atoms): 105 to 955 s each on 16 vCPUs (AMD EPYC, Intel Xeon).", "HSE06 single point, 3 runs (172 atoms): 422 to 523 s each on 16 vCPUs (AMD EPYC, Intel Xeon)."]}